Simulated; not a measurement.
{"formula": "KNa2CuO2", "space_group": "I4mm", "property": "second-order optical susceptibility", "method": {"name": "r²SCAN perturbation theory to third order, for the electrons at low frequency with the ions held", "program": "The DFT code, with our own scripts for the figures over directions", "known_error": "In our tests on 17 crystals with gaps over 1.5 eV in r²SCAN, a main entry was typically 15% from the one measured with infrared light and at worst 3 times it, in NaNO₂, and small entries were far rougher."}, "notes": ["The response has local fields but no excitons, and keeps r²SCAN's own gap, which is about 2.0 eV on its k-mesh, though a mesh can miss the band edges.", "d is half of χ⁽²⁾, in Voigt's notation with x, y and z along a, b and c. Symmetry, and Kleinman's at low frequency, gives the entries that aren't listed, and all change sign in the inverted crystal.", "A powder's d is Kurtz and Perry's root mean square over orientations, which ignores phase matching. The largest d is a size, without its sign.", "Miller's ratio is the powder's d over the cube of the mean linear susceptibility.", "Copper's filled 3d levels lie too high in r²SCAN, which often makes the gap far too narrow, so the electrons' response may be several times too large.", "The remaining notes are on the crystal's structure and ground state.", "A real form can lie above another if it is made at high pressure or temperature. DFT can also misrank two forms, as r²SCAN puts rutile above anatase, and hcp Co above bcc.", "r²SCAN binds monovalent Cu in oxides too weakly against divalent Cu and the metal, by about 0.1 eV for each Cu atom in our test against measurement. So it makes Cu₂O unstable against CuO and Cu, though the real one is stable.", "r²SCAN puts Cu's and Ag's filled d levels too high, so such a compound's gap is typically 0.8 to 1.5 eV too narrow, and can close."], "caution": "The crystal's structure or ground state is in some doubt; see the notes after the results.", "values": {"powder_d_pm_per_V": 0.35, "largest_d_with_pump_and_harmonic_polarised_alike_pm_per_V": 0.43, "light_polarised_for_that_d": "at θ = 36° from z, at any φ", "d_pm_per_V": {"d33": -0.4, "d31": -0.27}, "refractive_indices_for_light_polarised": {"across c": 1.769, "along c": 1.787}, "miller_ratio_pm_per_V": 0.035}, "structure": {"cell": {"a": 4.355, "c": 10.601}, "sites": [["K", "2a", 0, 0, 0], ["Na", "4b", 0, 0.5, 0.2035], ["Cu", "2a", 0, 0, 0.4288], ["O", "2a", 0, 0, 0.2606], ["O", "2a", 0, 0, 0.5978]], "relaxed_in": "r²SCAN", "starting_structure": "a calculated one from the Materials Project"}, "ground_state": {"method": "r²SCAN", "program": "dft", "energy_above_hull_meV_per_atom": 7, "magnetic_order": "none"}, "notes_on_the_results": {"notes": ["The remaining notes are on the crystal's structure and ground state.", "The crystal lies 7 meV per atom above another structure of this formula, one from Alexandria in space group Pnnm."]}, "run_times": {"this_property": ["r²SCAN DFPT Raman tensors and χ⁽²⁾ with their ground state (6 atoms, 6×6×6 k-mesh, further k-points of its own for the field's response): 22 s on 16 vCPUs (AMD EPYC)."]}}